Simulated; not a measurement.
{"formula": "Cu2ZnSnSe3S", "space_group": "P1", "property": "point defect", "of": {"defect": "Al on Zn's site"}, "method": {"name": "DD-RSH-CAM supercell at one k-point, with the atoms held where r²SCAN left them after a search in PBEsol, and corrected for its size", "program": "VASP 6.6.1, with our DFT code for the band gap and the permittivities, and pydefect 0.10.1 for the correction", "known_error": "Seventeen donors' levels were 0.19 eV from measured ones on average, but the six deeper than 0.1 eV were 0.4 off and the worst 1.7."}, "notes": ["A shallow level's depth isn't the hybrid's own, since the model takes its mass and permittivity from the study in r²SCAN.", "The remaining notes are on the crystal's structure and ground state.", "r²SCAN puts Cu's and Ag's filled d levels too high, so such a compound's gap is typically 0.6 to 1.1 eV too narrow, and can close."], "caution": "Some of these results are doubtful; see the notes after them.", "values": {"host_band_gap_eV": 1.21, "stable_charges": [1, 0], "transition_levels": [{"charges": "+1/0", "above_valence_band_eV": 1.21, "below_conduction_band_eV": 0.0, "kind": "shallow donor"}]}, "structure": {"cell": {"a": 5.625, "b": 5.627, "c": 6.872, "alpha": 114.05, "beta": 113.9, "gamma": 90.16}, "sites": [["Cu", "1a", 0, 0, 0], ["Cu", "1a", 0.2953, 0.7635, 0.5282], ["Zn", "1a", 0.5277, 0.4827, 0.0084], ["Sn", "1a", 0.7702, 0.2402, 0.5157], ["Se", "1a", 0.1623, 0.6411, 0.7755], ["Se", "1a", 0.3739, 0.373, 0.2542], ["Se", "1a", 0.9134, 0.8537, 0.2547], ["S", "1a", 0.6448, 0.1129, 0.7714]], "relaxed_in": "r²SCAN", "starting_structure": "a calculated one from the Materials Project"}, "ground_state": {"method": "r²SCAN", "program": "our DFT code", "energy_above_hull_meV_per_atom": 16, "magnetic_order": "none"}, "notes_on_the_results": {"notes": ["Those differ slightly, which adds to the error of any difference between the runs, and can by itself fail a check.", "Charges from +1 to −1 were calculated, in a supercell of 48 atoms whose images lie 10.5 Å apart. There, at one mean-value k-point, away from Γ, VASP relaxed eleven defect structures with PBEsol, and then, with r²SCAN, the best at each charge that the defect held. A relaxation stops, often at its first step in the second functional, once it is predicted to gain under 4 meV more in the first or 8 meV in the second, and that gain is counted. One that runs out of steps may have up to 50 meV left. The size correction (after Kumagai and Oba) uses a static permittivity of 12.4 to 13.3 by axis, from our DFT code's perturbation theory with r²SCAN. That functional gives this crystal a direct gap of only 0.19 eV, so the permittivity is a rough one, from a coarse k-mesh that avoids the points of high symmetry.", "VASP then ran DD-RSH-CAM on three of the defect's structures and on the perfect cell, with the atoms held. Those are the states that were stable in r²SCAN or might become so, and the hybrid hasn't tested any other charge. The valence-band top is the perfect cell's highest level, moved by r²SCAN's step from its k-point to the true top, and the gap of 1.2 eV is DD-RSH-CAM's by our DFT code. These values leave out spin–orbit coupling, which narrows the ground state's gap by 0.02 eV. DD-RSH-CAM's share of exact exchange falls from 100% at short range to 8% at long range, which is the inverse of the crystal's electronic permittivity, and is half way between at 0.4 Å. In our tests DD-RSH-CAM gives Cu₂O its measured gap, but makes those of CuCl, CuBr and CuI 0.5 to 0.8 eV too wide.", "As the Fermi level rises through the gap, the defect's charge goes from +1 to 0. (+1/0) is shallow: no deeper state of its electron was found, and a hydrogen-like model with a calculated band mass of 0.099 free-electron masses binds it by under 0.01 eV. No negative state was found to be stable in the gap (though the crossing (+1/−1) lies only 0.35 eV inside the conduction band).", "Counting from the valence-band top, the study from r²SCAN's energies, in HSE06's gap of 0.9 eV, has (+1/0) shallow, under 0.01 eV from the conduction-band bottom by a hydrogen-like model.", "At a charge of +1, it has 1 S at 2.29 Å and 3 Se at 2.41 Å, where Zn had 1 S at 2.35 Å and 3 Se at 2.46 Å.", "At a charge of −1 the extra electrons spread widely from each of the search's usual starting structures that settled in PBEsol, whose conduction band lies too low. So four distorted starting structures were relaxed again at a k-point where that band lies 0.25 eV higher. The lowest structure that kept those electrons localised was relaxed in r²SCAN at the usual k-point, and kept them there too.", "With so narrow a gap in r²SCAN the bands are far from parabolic, so the band mass is rough, and so is a shallow level's depth. Only the nearest neighbours are listed, so longer bonds may be left out."]}, "run_times": {"this_property": ["Our DFT code, r²SCAN DFPT permittivity and Born charges with their ground state (8 atoms, 294 k-points, 990-point k-mesh for the density and further k-points of its own for the field's response): 2.2 min on 16 vCPUs (AMD EPYC 9R45).", "Our DFT code, RPA@r²SCAN dielectric matrix at one q-point with its ground state (8 atoms, 4 k-points, 742 empty bands, 150 eV screening cutoff): 30 s on 16 vCPUs (Intel Xeon).", "Our DFT code, DD-RSH-CAM single point (8 atoms, 100 k-points): 2.7 min on 16 vCPUs (AMD EPYC).", "Our DFT code, DD-RSH-CAM's screened stand-in single point with band energies (8 atoms, 100 k-points, bands at 2 k-points): 2.6 min on 16 vCPUs (AMD EPYC).", "Our DFT code, r²SCAN single point (8 atoms, 4×4×4 k-mesh): 30 s on 4 vCPUs (Intel Xeon Platinum 8124M).", "Our DFT code, HSE06 single point with band energies, 2 runs (8 atoms, 100 k-points): 83 s (bands at 2 k-points) and 3.5 min (bands at 7 k-points) on 16 vCPUs.", "Our DFT code, HSE06 single point (8 atoms, 100 k-points): 2.8 min on 16 vCPUs (AMD EPYC).", "Our DFT code, r²SCAN single point with band energies (8 atoms, 5×5×5 k-mesh, bands at 4 k-points): 17 s on 4 vCPUs (Intel Xeon 6975P-C).", "Our DFT code, r²SCAN DFPT permittivity and Born charges with their ground state (8 atoms, 4×4×4 k-mesh): 10 min on 4 vCPUs (AMD EPYC 9R45).", "Our DFT code, r²SCAN DFPT Γ-point phonons with their ground state (8 atoms, 4×4×4 k-mesh): 4.3 min on 4 vCPUs (Intel Xeon 6975P-C).", "pydefect, finite-size charge corrections, 13 runs: 2 to 3 s each on 4 vCPUs, summing to 29 s.", "Its runs, timed or not, include those on the perfect crystal, and the semilocal search for the defect's structures."]}}